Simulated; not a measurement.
{"formula": "Sr2ZnRhO5", "space_group": "Cmc2_1", "property": "orbital make-up of the electronic states", "method": {"name": "r²SCAN, with Löwdin's projections of the states", "program": "our DFT code", "known_error": "In our tests on 61 crystals, our DFT code and VASP agreed within 0.05 eV on a centre and 1 point on a share nine times in ten, but another choice of orbitals often changes a share by 10 to 60% of itself, and typically moves a centre by 0.1 eV, or by 0.3 for an early metal's d and 0.7 for a metal's p."}, "notes": ["Our DFT code projects the states on free atoms' orbitals, made orthogonal by Löwdin's method, and our own script averages over energy, so counts and shares are approximate.", "A shell's centre is the mean energy of the middle 80% of its filled states, over all its element's atoms, and its marks are the means around their 10% and 90% points. Its count includes its share of the bonds, so a formally empty shell has one too.", "What a shell has below the lowest energy that is counted, as in the 2s bands of N, O and F, is left out, so its count can be short.", "In our tests against measurement (in arXiv:1505.05245 and arXiv:2007.11150), r²SCAN put the d states of Zn and Cd 1.6 to 3.2 eV too high.", "Energies are from the valence-band top, and states are counted down to −12 eV, or −17 for Zn 3d. A shell may have gaps between its marks, so its centre is a mean and needn't be a level. Weight in a distant band can pull a mark far out, and the centre too.", "The shares of the highest filled and the lowest empty state are means over any states that are degenerate with them. Those within 0.3 eV can differ, since a flatter band nearby can outweigh that state.", "The rest of the states lies in shells that aren't named, such as most elements' outer s, or in no orbital, as between the atoms. Most metals' empty p shells aren't projected on, so their neighbours' counts and shares take in part of that weight.", "The empty d shell of Sr is projected on for the shares, and not for the counts.", "The d shell of Sr is wide enough to take in part of the neighbours' states, so its weight in the filled states can be too high.", "The remaining notes are on the crystal's structure and ground state.", "r²SCAN can choose the wrong magnetic order, or give one to a crystal that really has none."], "caution": "The crystal's structure or ground state is in some doubt; see the notes after the results.", "values": {"filled_shells": {"Zn 3d": {"electrons_per_atom": 9.9, "centre_eV": -5.41, "lower_mark_eV": -6.3, "upper_mark_eV": -3.0}, "Rh 4d": {"electrons_per_atom": 7.1, "centre_eV": -3.27, "lower_mark_eV": -5.9, "upper_mark_eV": -0.5}, "O 2p": {"electrons_per_atom": 5.1, "centre_eV": -2.94, "lower_mark_eV": -5.7, "upper_mark_eV": -1.0}}, "shares_within_0.3_eV_of_the_valence_band_top_percent": {"O 2p": 49, "Rh 4d": 45, "Zn 3d": 2, "Sr 4d": 2, "the rest": 3}, "shares_within_0.3_eV_of_the_conduction_band_bottom_percent": {"Rh 4d": 53, "O 2p": 41, "Sr 4d": 2, "Zn 3d": 1, "the rest": 3}, "shares_of_the_highest_filled_state_percent": {"O 2p": 57, "Rh 4d": 35, "Zn 3d": 5, "Sr 4d": 2, "the rest": 1}, "shares_of_the_lowest_empty_state_percent": {"Rh 4d": 55, "O 2p": 38, "Sr 4d": 2, "Zn 3d": 1, "the rest": 4}, "other_spins_edge_below_the_valence_band_top_eV": 0.11, "other_spins_edge_above_the_conduction_band_bottom_eV": 1.15, "top_and_bottom_have_opposite_spins": false}, "structure": {"cell": {"a": 3.284, "b": 14.169, "c": 10.078}, "sites": [["Sr", "4a", 0, 0.1096, 0], ["Sr", "4a", 0, 0.1296, 0.3883], ["Zn", "4a", 0, 0.4575, 0.2273], ["Rh", "4a", 0, 0.2156, 0.6728], ["O", "4a", 0, 0.0712, 0.6399], ["O", "4a", 0, 0.2804, 0.0493], ["O", "4a", 0, 0.2997, 0.2965], ["O", "4a", 0, 0.3548, 0.6886], ["O", "4a", 0, 0.499, 0.4036]], "relaxed_in": "r²SCAN", "starting_structure": "a calculated one from the Alexandria database"}, "ground_state": {"method": "r²SCAN", "program": "our DFT code", "energy_above_hull_meV_per_atom": 57, "magnetic_order": "ferromagnetic", "kind_of_order_is_decided_in_this_method": false}, "notes_on_the_results": {"notes": ["The remaining notes are on the crystal's structure and ground state.", "The magnetic order is undecided, since the lowest states are too close to rank with confidence.", "The gap depends on the order: in r²SCAN and on the same k-points, another state, with opposed spins and no net moment, has a gap that is 0.06 eV wider.", "A distortion to a lower symmetry strains the crystal by up to 0.5% and shifts atoms by up to 0.03 Å, which is averaged out in the structure that is given.", "Without a U, the gap in r²SCAN of a compound with moments on an open d shell can be several times too narrow.", "The ground state leaves out spin–orbit coupling, which is strong on Rh, and can change or remove the moments, and with them the order and any gap."]}, "run_times": {"this_property": ["Our DFT code, r²SCAN single point with density of states, 2 runs (72 atoms, 36 k-points, 252-point k-mesh for the density of states, spin-polarised): 57 to 66 min each on 16 vCPUs (AMD EPYC).", "Of these, the runs added for the analysis of the shells (methods run: r²SCAN) used 18 vCPU-hours.", "Of these, the runs added for the analysis of the band edges (methods run: r²SCAN) used 15 vCPU-hours.", "A calculation may also rest on runs that weren't added for it."]}}